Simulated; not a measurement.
{"formula": "PbSc2NpO8", "space_group": "Cmmm", "property": "relaxed structure and formation energy", "method": {"name": "r²SCAN", "program": "dft", "known_error": "On compounds of Pa to Cm in our tests, with or without rVV10, it missed over 50 measured formation enthalpies by 0.07 to 0.08 eV per atom and 147 volumes by 2.2% on average."}, "notes": ["A learned potential took the relaxation's first steps, and DFT finished it. No distortion of lower symmetry was looked for, except any that an order of spins or orbitals brings, so the crystal may be unstable against one.", "The values with spin–orbit coupling rest on a further run, with no atom moved and the spins started along c. All the others leave it out. With Pa to Cm we haven't tested the coupling's effect on the formation energy against measurement, and it can differ much between functionals and between programs.", "The hull is built from a list of measured and predicted phases of these elements, in the same method. Most of those were relaxed by a learned potential and then loosely by DFT, which in a few left the potential's cell as it was.", "In our tests the cohesive energies of 22 transition metals missed by 0.4 eV per atom on average, and a compound carries its elements' errors in proportion.", "In our tests the cohesive energies of Th to Cm missed by up to 1 eV per atom.", "Without spin–orbit coupling, which lowers free atoms of Tl, Pb, Bi and Po, the cohesive energy is too high.", "A label such as O1 counts that element's sites, in the structure's order.", "The formation energy is relative to fcc Pb, hcp Sc (ferromagnetic in r²SCAN, unlike the real metal; the moments lower that metal by about 40 meV per Sc atom), α-Np and O₂ molecules.", "Our list of phases has no other structure of this formula, so none was compared.", "A partly filled 5f shell has several states in r²SCAN, and a calculation can end in one that is up to 0.1 eV per atom above the lowest, with another gap and another ranking of the magnetic orders.", "The moments on neptunium are the spins alone, without the orbital moment, which opposes the spin and is usually as large or larger. The real moments on neptunium, and their order, may be quite different, or they may vanish.", "Neptunium has no stable isotope, so this crystal is radioactive.", "Its gap is called direct or indirect in the zone of the magnetic cell, which is twice as large as the crystal's primitive cell and folds its bands. r²SCAN puts the filled 5f levels of neptunium too high and the empty ones too low, so the real gap may be much wider than r²SCAN's, as it was by 1.5 to 2 eV in our tests of three dioxides.", "r²SCAN can choose the wrong magnetic order, or give one to a crystal that really has none."], "structure": {"cell": {"a": 6.728, "b": 6.979, "c": 6.669}, "sites": [["Pb", "2a", 0, 0, 0], ["Sc", "4l", 0, 0.5, 0.2457], ["Np", "2d", 0, 0, 0.5], ["O", "4g", 0.3078, 0, 0], ["O", "4h", 0.3004, 0, 0.5], ["O", "8n", 0, 0.1986, 0.2644]], "relaxed_in": "r²SCAN", "before_relaxation": {"source": "a calculated one from the Alexandria database", "space_group": "Cmmm", "cell": {"a": 6.801, "b": 7.066, "c": 6.71}, "sites": [["Pb", "2a", 0, 0, 0], ["Sc", "4l", 0, 0.5, 0.2466], ["Np", "2d", 0, 0, 0.5], ["O", "4g", 0.3095, 0, 0], ["O", "4h", 0.3001, 0, 0.5], ["O", "8n", 0, 0.1989, 0.2659]]}}, "values": {"formation_energy_eV_per_atom": -2.827, "energy_above_hull_meV_per_atom": 41, "cohesive_energy_eV_per_atom": 5.99, "band_gap_eV": 1.57, "gap_is_direct": true, "least_direct_gap_eV": 1.57, "density_g_per_cm3": 7.02, "volume_Å3_per_atom": 13.05, "magnetic_order": "antiferromagnetic", "kind_of_order_is_decided_in_this_method": true, "net_moment_μB_per_formula_unit": 0.0, "formation_energy_with_spin_orbit_eV_per_atom": -2.831, "band_gap_with_spin_orbit_eV": 1.49, "dimensions_of_bonding": 3, "is_polar": false, "nearest_neighbours_Å": {"Np–O": 2.02, "Pb–O": 2.07, "Sc–O": 2.09}, "neighbours": {"Pb": "6 O (2 at 2.07 and 4 at 2.24 Å) [PbO₆ octahedron, angles 76 to 104°]", "Sc": "6 O (2 at 2.09, 2 at 2.11 and 2 at 2.16 Å) [ScO₆ octahedron, angles 77 to 103°]", "Np": "6 O (2 at 2.02 and 4 at 2.10 Å) [NpO₆ octahedron, angles 83 to 97°]", "O1": "1 Pb at 2.07 Å and 2 Sc at 2.09 Å", "O2": "1 Np at 2.02 Å and 2 Sc at 2.16 Å", "O3": "1 Np at 2.10 Å, 1 Sc at 2.11 Å and 1 Pb at 2.24 Å"}, "shortest_distances_of_other_pairs_Å": {"Sc–Sc": 3.28, "Pb–Np": 3.33, "Pb–Sc": 3.74, "Sc–Np": 3.77}, "lowest_mixture_of_other_formulas": [{"formula": "Sc2NpO6", "space_group": "P4_2/mnm", "share_of_atoms": 0.75, "formation_energy_eV_per_atom": -3.502, "structure_is_from": "Alexandria"}, {"formula": "PbO2", "space_group": "P4_2/mnm", "share_of_atoms": 0.25, "formation_energy_eV_per_atom": -0.964, "structure_is_from": "the Materials Project"}], "energy_above_that_mixture_meV_per_atom": 41}, "notes_on_the_results": {"notes": ["Through its 6 O, Pb shares edges with 2 Np, and corners with 8 Sc. Through its 6 O, Sc shares edges with 2 Sc, and corners with 4 Pb and 4 Np. Through its 6 O, Np shares edges with 2 Pb, and corners with 8 Sc."]}, "run_times": {"relaxation_and_ground_state": ["The learned potential PET-OMat, first guess at the structure, which DFT may not use (12 atoms): 16 s on 4 vCPUs (AMD EPYC).", "r²SCAN single point, 12 runs: from 8 s (12 atoms, 36 k-points, light settings) to 1.8 min (12 atoms, 256 k-points, spin-polarised) on 4 vCPUs (Intel Xeon), summing to 8.0 min.", "r²SCAN single point, 7 runs (spin-polarised): from 14 s (24 atoms, 24 k-points, light settings) to 46 s (24 atoms, 128 k-points) on 16 vCPUs (Intel Xeon), summing to 2.7 min.", "r²SCAN relaxation (12 atoms, 72 k-points, spin-polarised, 6 steps): 24 s on 16 vCPUs (AMD EPYC).", "r²SCAN single point with band energies, 4 runs (24 atoms, spin-polarised): from 21 s (24 k-points, bands at 13 k-points) to 59 s (128 k-points, bands at 93 k-points) on 16 vCPUs (Intel Xeon), summing to 3.0 min.", "r²SCAN+SOC single point with band energies (24 atoms, 24 k-points, bands at 13 k-points): 3.9 min on 16 vCPUs (Intel Xeon).", "Together these used 3.2 vCPU-hours."]}}